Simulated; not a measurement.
{"formula": "La2CuAu3", "space_group": "Fmmm", "property": "Bader charges", "method": {"name": "r²SCAN, with Bader's analysis of the density", "program": "our DFT code", "known_error": "In our tests on over 100 crystals, our DFT code's and VASP's mean charges of an element differed by 0.01 e in the median, and by about 0.3 e at most, in perchlorates, where our DFT code's match a calculation with all the electrons."}, "notes": ["A Bader charge is not an oxidation state: in a salt it's usually smaller, and in an alloy it also counts how the atoms share the space.", "Our own script averages the atoms' charges, and gives any maximum of the density on a bond between two like atoms of a non-metal or metalloid to those atoms.", "Electrons between the atoms, as in an electride, count as an atom's unless the density has a maximum there.", "The values leave out spin–orbit coupling."], "structure": {"cell": {"a": 7.581, "b": 9.258, "c": 16.062}, "sites": [["La", "8f", 0.25, 0.25, 0.25], ["La", "8g", 0.2475, 0, 0], ["Cu", "8i", 0, 0, 0.333], ["Au", "8i", 0, 0, 0.1731], ["Au", "16m", 0, 0.2385, 0.4134]], "relaxed_in": "r²SCAN", "starting_structure": "a calculated one from the Alexandria database"}, "values": {"mean_charges_e": {"La": 1.63, "Cu": -0.26, "Au": -1.0}, "mean_basin_volumes_Å3": {"La": 21.9, "Cu": 17.6, "Au": 26.5}}, "ground_state": {"method": "r²SCAN", "program": "our DFT code", "energy_above_hull_meV_per_atom": 0, "magnetic_order": "none"}, "run_times": {"this_property": ["Our DFT code, r²SCAN single point with Bader charges (12 atoms, 297 k-points): 73 s on 4 vCPUs (Intel Xeon)."]}}